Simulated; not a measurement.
{"formula": "AgMn2Se4", "space_group": "P2/m", "property": "magnetic ground state among collinear orders", "method": {"name": "r²SCAN", "program": "dft", "known_error": "On metals of V to Ni other than oxides and halides in our tests, it told rightly whether a magnet has a net moment or is an antiferromagnet in 82 of 96, made strong magnets' net moments 14% too large on average, and gave moments to 13 of 22 that have no magnetic order. Its competing phases and elements may have used any of our builds. Put on one zero, their energies agreed within 0.13 meV per atom in nine of ten, but about one magnetic run in fifty ended in another state."}, "notes": ["The moments are spins alone, and a site's is that within a sphere whose radius is about 0.4 of its atom's shortest bond.", "A label such as Mn1 counts that element's sites, in the structure's order.", "The polarisation is averaged over about 0.1 eV.", "Without a U, r²SCAN can turn an insulating sulfide or selenide with moments into a metal, as r²SCAN did GaV₄S₈ in our tests, though most such metals had no gap in HSE06 either.", "r²SCAN can give a metal moments that are too large, or that the real one lacks, and can choose the wrong order."], "caution": "Some of these results are doubtful; see the notes after them.", "structure": {"cell": {"a": 6.356, "b": 3.699, "c": 6.489, "beta": 91.78}, "sites": [["Ag", "1a", 0, 0, 0], ["Mn", "1c", 0, 0, 0.5], ["Mn", "1h", 0.5, 0.5, 0.5], ["Se", "2m", 0.3264, 0, 0.2877], ["Se", "2n", 0.1732, 0.5, 0.7233]], "relaxed_in": "r²SCAN", "starting_structure": "a calculated one from the Alexandria database"}, "values": {"magnetic_order": "ferromagnetic", "kind_of_order_is_decided_in_this_method": true, "net_moment_μB_per_formula_unit": 7.0, "magnetisation_T": 0.53, "site_moments_μB": {"Ag": -0.06, "Mn1": 3.67, "Mn2": 3.75, "Se1": -0.15, "Se2": -0.15}, "spin_polarisation_at_fermi_level_percent": 100, "whole_band_gap_of_the_insulating_spin_eV": 0.87, "list_of_orders": [{"order": "parallel spins", "energy_meV_per_magnetic_atom": 0}, {"order": "spins opposed in none of the Mn1–Mn2 pairs at 3.67 Å and half of the Mn1–Mn1 pairs at 6.50 Å", "energy_meV_per_magnetic_atom": 25}, {"order": "spins opposed in all of the Mn1–Mn2 pairs at 3.67 Å and all of the Mn1–Mn1 pairs at 6.50 Å", "energy_meV_per_magnetic_atom": 51}]}, "ground_state": {"method": "r²SCAN", "program": "dft", "energy_above_hull_meV_per_atom": 21}, "notes_on_the_results": {"notes": ["By their coarse meshes of k-points, the list's energies can be several meV off.", "The crystal lies 21 meV per atom above another structure of this formula, one from Alexandria in space group Fd-3m.", "This is the lowest state found from 13 collinear starts. The list's distances and energies, per Mn, are from rougher runs with fewer k-points, on the structure relaxed from parallel spins. With the two compared states relaxed and with the full k-points, the best other state of short period (spins opposed in all of the Mn1–Mn2 pairs at 3.67 Å and all of Mn1–Mn1 at 6.50 Å) lies 47 meV per Mn higher. An order that turns over less often, as with two layers up and two down, or unevenly, as with one spin in four, lies closer to parallel spins, at +24 meV per Mn with the full k-points, but isn't counted as the best other state. The list leaves out further states, from +62 up.", "It is a half-metal, with its gap in the minority spin."]}}